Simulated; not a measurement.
{"formula": "Ca2PdIn6", "space_group": "P-3m1", "property": "plasma frequency and Fermi velocity", "method": {"name": "r²SCAN", "program": "The DFT code and BoltzTraP2 26.3.1", "known_error": "In our tests on 28 metals, its plasma frequencies missed the measured ones by 13% in the median and were mostly too high, most of all in the magnets Fe and FeSn, at 1.7 and 2.6 times the measured."}, "notes": ["BoltzTraP2 interpolated the bands from 349 irreducible k-points. The sums over the Fermi surface are at 300 K, without spin–orbit coupling. The plasma frequency is Drude's, unscreened. All electrons are taken to have one mean free path λ, which isn't calculated. Correlations that make electrons heavier are left out."], "values": {"plasma_frequency_eV": 5.19, "rms_fermi_velocity_1e5_m_per_s": 7.67, "resistivity_times_mean_free_path_1e-16_ohm_m2": 14.5, "lowest_plasma_frequency_eV": 4.93, "highest_plasma_frequency_eV": 5.31, "resistivity_times_mean_free_path_along_best_axis_1e-16_ohm_m2": 14.0, "resistivity_times_mean_free_path_along_worst_axis_1e-16_ohm_m2": 15.7}, "structure": {"cell": {"a": 6.372, "c": 6.361}, "sites": [["Ca", "2d", "1/3", "2/3", 0.1428], ["Pd", "1a", 0, 0, 0], ["In", "6i", 0.1723, 0.8277, 0.6887]], "relaxed_in": "r²SCAN", "starting_structure": "a calculated one from the Alexandria database"}, "ground_state": {"method": "r²SCAN", "program": "dft", "energy_above_hull_meV_per_atom": 86, "magnetic_order": "none"}, "notes_on_the_results": {"notes": ["The plasma frequency is 5.31 eV in the ab plane and 4.93 along c, with a root mean square of 5.19. On their own k-mesh, these sums have 0.44 states per eV and atom at the Fermi level.", "The resistivity times λ is 14.0 × 10⁻¹⁶ Ω m² in the ab plane and 15.7 along c, with a harmonic mean of 14.5."]}, "run_times": {"this_property": ["r²SCAN single point with band energies (9 atoms, 180 k-points, bands at 62 k-points): 23 s on 4 vCPUs (AMD EPYC).", "r²SCAN single point with band energies, 4 runs (9 atoms, 180 k-points): from 11 s (bands at 126 k-points) to 17 s (bands at 320 k-points) on 16 vCPUs (AMD EPYC), summing to 57 s.", "BoltzTraP2, band interpolation and Boltzmann transport, 3 runs (9 atoms, 5 bands): from 8 s (349 irreducible k-points) to 9 s (126 irreducible k-points) on 4 vCPUs (AMD EPYC), summing to 26 s.", "Together these used 18 vCPU-minutes."]}}